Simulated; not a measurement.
{"formula": "Tl4MnCl6", "space_group": "P4/mnc", "property": "altermagnetism and spin splitting", "method": {"name": "r²SCAN+U+rVV10 (U = 1.7 eV on Mn)", "program": "dft", "known_error": "Its classing of a given order agreed with a second analysis for all 137 antiferromagnets in our tests, and r²SCAN overstated the largest splitting by 40% in the one metal that we set against photoemission (Yang et al., arXiv:2405.12575)."}, "notes": ["These values belong to the calculated collinear order, which may well not be the real one, and another order would have others.", "In the calculated order, spins are opposed in all of the Mn–Mn pairs at 7.35 Å and in none at 8.26 Å. The real crystal's pattern can be another.", "The remaining notes are on the crystal's structure and ground state.", "In our tests on five chlorides and bromides, the gap in r²SCAN with a U was up to 1.5 eV too narrow.", "With spin–orbit coupling a gap in r²SCAN+U+rVV10 is usually too narrow, so it needn't be nearer the real one than the gap without.", "r²SCAN+U+rVV10 can choose the wrong magnetic order, or give one to a crystal that really has none."], "caution": "Some of these results are doubtful; see the notes after them.", "values": {"is_altermagnet": true, "largest_spin_moment_within_a_sphere_μB": 4.47, "wave_type": "g", "mean_splitting_in_the_top_1_eV_of_filled_states_eV": 0.014, "mean_splitting_in_the_bottom_1_eV_of_empty_states_eV": 0.009, "largest_splitting_in_those_filled_states_eV": 0.101, "is_clearly_below_other_sorts_of_order": false, "best_other_order_less_best_altermagnet_meV_per_magnetic_atom": 0.0}, "structure": {"cell": {"a": 8.259, "c": 8.934}, "sites": [["Tl", "8g", 0.1484, 0.6484, 0.25], ["Mn", "2a", 0, 0, 0], ["Cl", "4e", 0, 0, 0.2789], ["Cl", "8h", 0.1328, 0.2871, 0]], "relaxed_in": "r²SCAN+U+rVV10 (U = 1.7 eV on Mn)", "starting_structure": "a calculated one from the Alexandria database"}, "ground_state": {"method": "r²SCAN+U+rVV10", "program": "dft", "energy_above_hull_meV_per_atom": 9, "magnetic_order": "antiferromagnetic", "kind_of_order_is_decided_in_this_method": false}, "notes_on_the_results": {"notes": ["It is an altermagnet, of g-wave type. No translation or inversion takes one spin's atoms to the other's, but a twofold rotation does. So the two spins' bands are split, with a sign that changes across four surfaces through Γ. Of the orders that were searched, the best that isn't an altermagnet lies within 0.5 meV per Mn of it, which is too close to rank. That compares the best order of each sort on the structure and k-points of the search's rougher runs, and so leaves out what each gains by relaxing. An order that alternates from cell to cell is no altermagnet. For each of the 5 distinct ways to double the cell, the one that is most like this order was also run, with no atom moved from this order's own relaxed structure. The lowest of those, which alternates across the (111) planes, lies within 0.5 meV per Mn of it, which is too close to rank. The energy that is given for the best other order counts the lowest of the doubled cells too.", "The splittings leave out spin–orbit coupling, and are between each band and the same band of the other spin at its k-point. A mean splitting is over a mesh of 251 k-points that is skewed to keep off the planes where symmetry allows no splitting. The largest splitting found in the top 1 eV of the filled states is 0.10 eV, between −1.05 and −0.95 eV from the valence top, at a point near k = (0.37, 0.13, 0.5). Bands are paired in order of energy, which understates a splitting where they cross. Here k is in the reciprocal axes of the conventional cell.", "The remaining notes are on the crystal's structure and ground state.", "The magnetic order is undecided, since the lowest states are too close to rank with confidence. The spins lie 7.4 Å or more apart and hardly couple, so they would be paramagnetic at all but the lowest temperatures.", "The gap depends on the order: in r²SCAN+U+rVV10 and on the same k-points, another state, with a net moment of 5.0 μB per formula unit, has a gap that is 0.05 eV narrower."]}, "run_times": {"this_property": ["r²SCAN+U+rVV10 single point with band energies (22 atoms, 5×5×5 k-mesh, bands at 125 k-points, spin-polarised): 2.4 min on 16 vCPUs (Intel Xeon).", "r²SCAN+U+rVV10 single point, 6 runs (spin-polarised): from 14 s (22 atoms, 32 k-points) to 33 s (44 atoms, 16 k-points) on 16 vCPUs (Intel Xeon), summing to 2.3 min.", "Together these used 75 vCPU-minutes."]}}